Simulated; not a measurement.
{"formula": "NiPd3Zn", "space_group": "C2/m", "property": "magnetocrystalline anisotropy and orbital moments", "method": {"name": "r²SCAN with spin–orbit coupling, in the projected form, by second variation, summed by tetrahedra", "program": "dft", "known_error": "On 20 ferromagnetic metals in our tests, given their measured structures and orders, it had the measured easy direction for 16 and the anisotropy constant within a factor of two for 10, but another order can reverse its sign. r²SCAN has no unique form for spins that can tilt. On 60 random magnets with small cells, in the DFT code but with smearing, older PAW data and coarser k-meshes, the spin–orbit part in its multicollinear form, which we trust less, differed from the projected form's by a median of 21%, and had the other sign for 6. In the projected form, second variation came within 10% of self-consistent runs for 56 of the 58 of those that had both."}, "notes": ["The anisotropy field is 2K/M, the magnetic hardness is √(K/μ₀M²), and the bound on the energy product is for a coercivity as large as that field.", "The anisotropy is for 0 K, and includes the dipolar energy. We haven't tested the orbital moments against measurements.", "An element's sites are numbered as they come in the structure.", "The remaining notes are on the crystal's structure and ground state.", "r²SCAN can give a metal moments that are too large, or that the real one lacks, and can choose the wrong order."], "structure": {"cell": {"a": 14.571, "b": 2.809, "c": 6.933, "beta": 103.62}, "sites": [["Ni", "4i", 0.2135, 0, 0.359], ["Pd", "4i", 0.1984, 0, 0.8435], ["Pd", "4i", 0.4009, 0, 0.9159], ["Pd", "4i", 0.4019, 0, 0.4875], ["Zn", "4i", 0.0162, 0, 0.76]], "relaxed_in": "r²SCAN", "starting_structure": "a calculated one from the Alexandria database"}, "values": {"anisotropy_constant_MJ_per_m3": 0.15, "anisotropy_energy_meV_per_magnetic_atom": 0.066, "easy_axis": "b", "hard_axis": "[302]", "direction_is_clear_of_the_k_point_error": true, "anisotropy_field_T": 1.9, "magnetic_hardness_parameter": 2.14, "bound_on_the_energy_product_kJ_per_m3": 8, "spin_magnetisation_T": 0.2, "orbital_moments_μB": {"spins along b": {"Ni": 0.074, "Pd1": 0.019, "Pd2": 0.003, "Pd3": 0.011}, "spins along [−0.05 0 1]": {"Ni": 0.069, "Pd1": 0.011, "Pd2": 0.007, "Pd3": 0.012}}}, "ground_state": {"method": "r²SCAN", "program": "dft", "energy_above_hull_meV_per_atom": 41, "magnetic_order": "ferromagnetic"}, "notes_on_the_results": {"notes": ["Spin–orbit coupling is added to the collinear state by second variation. In r²SCAN the spin moments within atomic spheres are Ni 1.04, Pd1 0.14, Pd2 0.05, Pd3 0.09 μB.", "The easiest direction is b. Spins along [−0.05 0 1] cost 0.066 meV per magnetic atom more, and along [302], the hardest, 0.079. The barrier between the first two is K = 0.153 MJ/m³, to within about 0.031 from the k-points and how they are summed.", "In meV per magnetic atom, the energy along [−0.05 0 1] less that along b is made of +0.068 from spin–orbit coupling in second variation with smearing, −0.007 from removing the smearing and +0.005 from the dipolar fields between the atoms (without a sample's shape). Half the change in each element's spin–orbit energy is Ni +0.010, Pd +0.051, Zn +0.000. That splits what two elements cause together equally between them, and would add up to the first part if second order were exact.", "Orbital moments are means over a site's atoms, projected on orthogonalised (Löwdin) atomic orbitals, in second variation, and positive where parallel to the atom's spin.", "The dipolar part is summed over the spin density of the run without spin–orbit coupling. It leaves out each atom's field on itself, taking an atom to be all the points that lie nearest to it.", "In its projected form, r²SCAN sees the spin density only along the direction that is being tested, so a tilt of the spins away from that direction has no exchange field.", "The finest k-mesh has 3,240 points. The directions' energies are summed on it by tetrahedra, which have no smearing but converge more slowly with the k-mesh. The density, the spin and orbital moments and the elements' shares have a Gaussian smearing of 0.1 eV. The PAW data and the cutoff, of 528 eV, are the defaults of the DFT code."]}, "run_times": {"this_property": ["r²SCAN single point (10 atoms, 405 k-points, spin-polarised): 54 s on 8 vCPUs (Intel Xeon).", "NumPy and SciPy, dipolar sum over the spin density: 5 s on 8 vCPUs (Intel Xeon).", "r²SCAN single point with force-theorem magnetic anisotropy, continued from the converged state (10 atoms, 405 k-points, 3,240-point k-mesh for the non-self-consistent bands, spin-polarised): 8.9 min on 8 vCPUs (Intel Xeon).", "Together these used 79 vCPU-minutes."]}}